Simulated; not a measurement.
{"fragment": "Al(CH3CH(CH2)CH3)I", "formula": "AlC4H9I", "abbreviations": {"CH3CH(CH2)CH3": "isobutyl, C4H9"}, "face": "Al₃Ti(110)", "about": "Part of a network of reactions for the thermal atomic layer deposition of Al3Ti on itself. The slab was cut from the crystal at rev-vdW-DF2's lattice (a = 3.833, c = 8.610 Å), and is 8.1 Å thick, with its lowest 57% of atoms held and Al outermost. In rev-vdW-DF2 it had the lowest surface energy of 23 endings of 9 low-index faces that aren't polar, each in its smallest cell, at chemical potentials midway between those of the film's equilibria with its two neighbouring solids. In rev-vdW-DF2's tests of this slab with Cl, CO and an adatom, a finer k-mesh than the energies' moved an energy of adsorption by up to 0.03 eV (1.9%), a wider cell (where the site was the same) by 0.007 eV (0.5%), and more held layers by 0.07 eV (4.5%), where the percentages are of those energies' mean size.", "method": "Plane-wave PAW DFT. rev-vdW-DF2 made the structures and vibrations, from starts that learned potentials proposed, and r²SCAN+rVV10, optB88-vdW and RPBE are single points on those structures. optB88-vdW is close kin to rev-vdW-DF2, so their agreement shows little, and RPBE has no dispersion, so it binds large fragments too weakly. A star marks what is adsorbed. Each fragment is alone in its cell on a clean face, where a film that grows is crowded and rough. Energies are electronic, with no zero-point energy unless they say so. The slab is Al66Ti18, with its lowest 48 atoms held, in a cell of 1.40 nm² by 27.5 Å, with a dipole correction. Its k-mesh is 2×2 shifted for structures and 3×3 shifted for energies, which are extrapolated from a Gaussian smearing of 0.2 eV. Each energy had a search for lower electronic states. rev-vdW-DF2's also tested for a magnet, and the other methods have spin only where it found one. Free molecules and solids were relaxed in rev-vdW-DF2 too, in cells and meshes of their own, and each method has one cutoff for them and the slab. Atoms count as bonded within 1.22 times the sum of their covalent radii plus 0.1 Å, and hollows of different stacking aren't told apart. Wavenumbers are with the slab held still, so by the reduced mass the stretch of a bond to one of its atoms is too low, by up to about half where that atom is much the lighter.", "search": "The learned potential PET-MAD relaxed 112 starts, which were made by docking it at random sites. It then tried 96 changes to the lowest. Another learned potential relaxed 144 more starts. DFT relaxed 5 of the proposed structures.", "known_errors": ["Against 9 binding energies of H, O and small molecules on Ru, Rh and Ir, derived from measurements, the mean absolute error was 0.33 eV (29% of the mean size) in rev-vdW-DF2, 0.49 (43%) in r²SCAN+rVV10, 0.33 (29%) in optB88-vdW and 0.29 (25%) in RPBE. In rev-vdW-DF2, all of them were too strong. RPBE's error is mostly that of NH₃ and two alkanes, which it binds too weakly or not at all. In rev-vdW-DF2, 7 differences between them of over 0.2 eV (0.61 on average) were 25% off, and 100% had the right sign. So rev-vdW-DF2 missed our pass mark (0.2 eV and 25%, with differences under 50% off and 85% right in sign). Trends between faces are barely tested. No measured case had a halogen, a precursor or a large ligand, or was on Mo or a compound.", "In all 26 whole reactions that were checked against tabulated enthalpies (of metal halides, carbonyls and RuO₄), all four methods put the way from the gaseous precursor to the film too far uphill, by a mean 1.6 to 1.9 eV a molecule (47% to 57% of the mean size). Their spread doesn't show this error, and how it's shared among the steps is unknown.", "A random 75 early fragments were searched again, about three times as hard and from another seed. In rev-vdW-DF2 that found a state over 0.1 eV lower (3% of a mean formation energy) in 6 of them, by at most 0.8 eV. The larger ones among them had had about 50 to 65 starts on PET-MAD, where later ones have 112."], "first_starts_that_became_something_else_on_PET-MAD": {"Al(CH3CH(CH2)CH3)* + I*": 21}, "formation_energy_eV": {"reaction": "Al(solid) + 4 CH4(g) + HI(g) → Al(CH3CH(CH2)CH3)I* + 4 H2(g)", "rev-vdW-DF2": 0.07, "r²SCAN+rVV10": 0.29, "optB88-vdW": -0.09, "RPBE": 1.5, "range": "1.59 eV, 326% of their mean size (0.38 eV without RPBE)", "signs": "differ"}, "in_rev-vdW-DF2": {"bonded": "Al to 4 Al and 1 Ti; I to 1 Al", "bonds_to_the_slab_Å": {"Al1–Ti(s)": [2.68], "Al1–Al(s)": [2.83, 2.95, 2.99, 3.06], "I15–Al(s)": [2.79]}, "own_bonds_Å": {"Al1–C2": 2.0, "C2–C5": 1.54, "C5–C7": 1.53, "C5–C11": 1.53, "Al1–I15": 2.82}, "bader_charge_e": -0.52, "bader_charges_e": {"Al1": 0.94, "C2": -0.67, "C5": 0.08, "C7": 0.03, "C11": 0.02, "I15": -0.72}, "work_function_eV": {"clean": 4.3, "with_it": 4.32}, "d_band_centre_of_the_bonded_atoms_when_clean_eV": 1.23, "largest_move_of_a_slab_atom_Å": 0.11, "structure_Å": "Al1 0.00 0.00 1.41; C2 -1.11 0.70 2.92; H3 -2.17 0.53 2.62; H4 -0.94 0.08 3.82; C5 -0.89 2.18 3.25; H6 -0.96 2.78 2.31; C7 -1.97 2.73 4.18; H8 -1.82 3.80 4.39; H9 -1.97 2.18 5.14; H10 -2.97 2.61 3.73; C11 0.51 2.42 3.82; H12 1.30 2.09 3.12; H13 0.65 1.86 4.76; H14 0.68 3.49 4.03; I15 1.80 -1.64 2.83; Ti(s) 0.22 0.05 -1.26; Al(s) -1.17 -2.14 -0.03; Al(s) 1.60 2.19 -0.01; Al(s) 1.63 -2.13 0.08; Al(s) -1.18 2.26 -0.08"}, "doubts": ["Some of these results are doubtful; see the notes after them."], "notes_on_the_results": {"doubts": ["In DFT 1 of its 5 starts didn't stay whole, and the lowest of those became Al(CH3CH(CH2)CH3)* + I*, so this minimum may be a high and short-lived one, whose energy is no guide to how strongly the face binds it."]}, "run_times": ["a search for a fragment's poses with the learned potential PET-MAD (99 atoms): 783 s on 16 vCPUs (AMD EPYC).", "relaxations with a learned potential, and not DFT (99 atoms): 36 s on one shared H100.", "rev-vdW-DF2 relaxation of a slab, 6 runs (84 to 99 atoms): 22 to 1,021 s each on 16 vCPUs (AMD EPYC, Intel Xeon).", "rev-vdW-DF2 single point on a slab, with a search for lower electronic states, 3 runs (84 to 99 atoms): 15 to 297 s each on 16 vCPUs (AMD EPYC, Intel Xeon).", "r²SCAN+rVV10 single point on a slab, with a search for lower electronic states, 2 runs (84 to 99 atoms): 85 to 167 s each on 16 vCPUs (AMD EPYC).", "optB88-vdW single point on a slab, with a search for lower electronic states, 2 runs (84 to 99 atoms): 29 to 52 s each on 16 vCPUs (AMD EPYC).", "RPBE single point on a slab, with a search for lower electronic states, 2 runs (84 to 99 atoms): 21 to 40 s each on 16 vCPUs (AMD EPYC).", "rev-vdW-DF2 force constants of an adsorbate by finite differences in the DFT code, 3 runs (99 atoms): 418 to 1,332 s each on 16 vCPUs (AMD EPYC, Intel Xeon)."]}